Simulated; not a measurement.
{"formula": "Mg2RhZn6", "space_group": "P4_2/mnm", "property": "plasma frequency and Fermi velocity", "method": {"name": "r²SCAN", "program": "The DFT code and BoltzTraP2 26.3.1", "known_error": "In our tests on 28 metals, its plasma frequencies missed the measured ones by 13% in the median and were mostly too high, most of all in the magnets Fe and FeSn, at 1.7 and 2.6 times the measured."}, "notes": ["BoltzTraP2 interpolated the bands from 3456 irreducible k-points. The sums over the Fermi surface are at 300 K, without spin–orbit coupling. The plasma frequency is Drude's, unscreened. All electrons are taken to have one mean free path λ, which isn't calculated. Correlations that make electrons heavier are left out."], "values": {"plasma_frequency_eV": 5.91, "rms_fermi_velocity_1e5_m_per_s": 8.81, "resistivity_times_mean_free_path_1e-16_ohm_m2": 13.0, "lowest_plasma_frequency_eV": 5.62, "highest_plasma_frequency_eV": 6.45, "resistivity_times_mean_free_path_along_best_axis_1e-16_ohm_m2": 11.3, "resistivity_times_mean_free_path_along_worst_axis_1e-16_ohm_m2": 14.0}, "structure": {"cell": {"a": 8.299, "c": 3.841}, "sites": [["Mg", "4f", 0.3398, 0.3398, 0], ["Rh", "2a", 0, 0, 0], ["Zn", "4g", 0.3336, 0.6664, 0], ["Zn", "8i", 0.002, 0.6636, 0]], "relaxed_in": "r²SCAN", "starting_structure": "a calculated one from the Alexandria database"}, "ground_state": {"method": "r²SCAN", "program": "dft", "energy_above_hull_meV_per_atom": 96, "magnetic_order": "none"}, "notes_on_the_results": {"notes": ["The plasma frequency is 5.62 eV in the ab plane and 6.45 along c, with a root mean square of 5.91. On their own k-mesh, these sums have 0.25 states per eV and atom at the Fermi level.", "The resistivity times λ is 14.0 × 10⁻¹⁶ Ω m² in the ab plane and 11.3 along c, with a harmonic mean of 13.0."]}, "run_times": {"this_property": ["r²SCAN single point with band energies, 13 runs (18 atoms, 160 k-points): from 10 s (bands at 42 k-points) to 2.2 min (bands at 1,152 k-points) on 16 vCPUs, summing to 9.7 min.", "BoltzTraP2, band interpolation and Boltzmann transport, 5 runs (18 atoms, 9 bands): from 9 s (42 irreducible k-points) to 20 s (1,326 irreducible k-points) on 4 vCPUs (Intel Xeon), summing to 66 s.", "BoltzTraP2, band interpolation and Boltzmann transport (18 atoms, 9 bands, 3,456 irreducible k-points): 61 s on 32 vCPUs (AMD EPYC).", "Together these used 3.2 vCPU-hours."]}}